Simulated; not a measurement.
{"formula": "TlS", "space_group": "I4/mcm", "property": "lattice thermal conductivity", "of": {"temperature_K": 300}, "method": {"name": "the phonons' Boltzmann equation with three-phonon, four-phonon and isotope scattering, and wave-like tunnelling between branches, on forces from r²SCAN+rVV10", "program": "The DFT code, phono3py 4.13 and FourPhonon 1.3, with our own scripts for the force constants", "known_error": "In our tests near 300 K, some in PBEsol, crystals that were too anharmonic for this method or had imaginary modes came out at 0.3 to 4 times the measured value."}, "notes": ["An element's sites are numbered in the order in which the structure lists them.", "Wavevectors q are in the reciprocal axes of the conventional cell.", "The vibrations are calculated without spin–orbit coupling, which can shift them with such heavy atoms.", "The remaining notes are on the crystal's structure and ground state.", "Without spin–orbit coupling, a narrow gap in r²SCAN+rVV10 of a compound of Sb, Te, Hg or Tl can be too wide as well as too narrow."], "caution": "Some of these results are doubtful; see the notes after them.", "structure": {"cell": {"a": 7.761, "c": 6.855}, "sites": [["Tl", "4a", 0, 0, 0.25], ["Tl", "4b", 0, 0.5, 0.25], ["S", "8h", 0.1745, 0.6745, 0]], "relaxed_in": "r²SCAN+rVV10", "starting_structure": "a measured one from the Crystallography Open Database"}, "values": {"conductivity_W_per_m_K": null}, "ground_state": {"method": "r²SCAN+rVV10", "program": "dft", "energy_above_hull_meV_per_atom": 0, "magnetic_order": "none"}, "notes_on_the_results": {"notes": ["The conductivity isn't settled, since at 300 K the calculated widths of its phonons are on average 8.2% of their frequencies, and we trust this perturbation theory only up to 8%. Without four-phonon scattering, whose calculated rates are unsure once they are so high, the mean width would be 4.7%. The fitted force constants give no imaginary phonon.", "The solution itself came to 0.76 W/(m K), as a mean over directions. That and the figures below may be far off, and count as no values. In our tests, crystals that were too anharmonic mostly came out at 0.4 to 0.9 times their measured conductivities, but CuI at 4 times. The force constants were fitted to the forces in 90 randomly displaced supercells, with Born charges found by perturbation theory with r²SCAN.", "By direction, the solution came to 0.42 W/(m K) in the plane of a and b, and 1.43 along c.", "The heat capacity is 1.53 MJ/(m³ K). In displacements as large as classical thermal motion's, the cubic forces are 23% of the harmonic ones. The strongest bonds set that figure, which says little of a loosely held atom. Over all the modes, most of which carry little heat, the phonons' widths are on average 8.2% of their frequencies, and would be 4.7% without four-phonon scattering. Four-phonon collisions make 34% of the scattering of those that carry the heat.", "Half of the heat is carried by phonons below 48 cm⁻¹, and nine tenths below 110, in a spectrum that reaches 303 and whose widest gap runs from 163 to 197. Half is carried by free paths of over 3.5 nm, in modes that hold 6.0% of the heat capacity. Half is carried by phonons that are faster than 1.5 km/s, and half by those that live longer than 2.0 ps. These medians follow whichever modes still carry the heat, so more scattering can raise them. Those figures are of the mean over directions. In the worst one, half of the heat is carried by modes that hold 3.6% of the heat capacity, and the carriers' velocities have a median component that way of 0.72 km/s, and their lifetimes a median of 2.2 ps. In the best, those are 3.6%, 1.9 km/s and 2.0 ps.", "By frequency, in steps of 20 cm⁻¹ from zero, the shares of the heat are 16, 24, 17, 13, 12, 10, 2 and 1%, with 4% above 160. By branch, counted from the lowest at each wavevector, the first 6 carry 11, 10, 8, 4, 7 and 7%, and the other 18 together 53%.", "These are the 8 modes with the largest shares of the heat on this mesh of 1,458 wavevectors, each with its number of equivalent wavevectors, its frequency, speed and lifetime, and their joint share: branch 2 at q = (1/9, 0, 1/9), ×8, 12 cm⁻¹, 1.8 km/s, 16 ps, 1.4%; branch 2 at q = (1/9, 0, 0), ×4, 6 cm⁻¹, 1.2 km/s, 41 ps, 0.9%; branch 6 at q = (2/9, 1/9, 2/9), ×16, 45 cm⁻¹, 3.0 km/s, 2.1 ps, 0.8%; branch 1 at q = (1/9, 0, 1/9), ×8, 8 cm⁻¹, 1.1 km/s, 21 ps, 0.7%; branch 2 at q = (1/9, 1/9, 1/9), ×8, 14 cm⁻¹, 1.4 km/s, 12 ps, 0.6%; branch 11 at q = (2/9, 1/9, 1/3), ×16, 62 cm⁻¹, 3.0 km/s, 1.5 ps, 0.5%; branch 12 at q = (4/9, 1/3, 4/9), ×16, 90 cm⁻¹, 2.2 km/s, 2.8 ps, 0.5%; branch 12 at q = (5/9, 1/3, 4/9), ×16, 90 cm⁻¹, 2.3 km/s, 2.7 ps, 0.5%. The modes nearest Γ also stand for the longer waves that the mesh misses, so their shares, and those of the lowest frequencies, depend on the mesh. The four-phonon rates are sampled at random, so the lifetime and share of a mode that is scattered mostly that way can be far off.", "It would be 66% higher without four-phonon scattering, the same with one isotope of each element, and 2% lower by relaxation times, which treat every collision as resisting the flow. Tunnelling between modes gives 16% of it, or 0.12 W/(m K), which is left out of the shares of the heat above. Our own correction for the longest sound waves, which phono3py's mesh samples poorly, gives 2% of the conductivity. In grains of 100 nm, whose walls scatter every phonon, it is 0.73 W/(m K), or 96% as much. That includes 0.12 W/(m K) of tunnelling, which was calculated again with the walls' scattering added to the modes' widths. Of the heat in those grains, tunnelling aside, half is carried below 48 cm⁻¹ and nine tenths below 111, and the lowest three branches carry 28%. With tunnelling, the conductivity within such a grain is 0.41 W/(m K) along a, 0.41 along b and 1.38 along c. Tunnelling isn't calculated again for the mean values without four-phonon scattering and with one isotope of each element, but is held at 0.12 W/(m K).", "By the fitted force constants, the lowest optical mode at Γ is 12 cm⁻¹, moving the atoms mostly along c, with 90% of its kinetic energy on Tl (57% on Tl1 and 33% on Tl2); and the lowest mode of the waves that double the cell, at the zone-boundary point q = (0, 0, 1), is 6 cm⁻¹, moving the atoms mostly along c, with 100% of its kinetic energy on Tl (100% on Tl1). Under 40 cm⁻¹ the fit can be off by tens of cm⁻¹, and can hide a weak instability. A mode can be low because its atoms are heavy, so these shares needn't show which atom is held most loosely.", "At 300 K its phonons are strongly damped. Heat then also shifts their frequencies, which is left out, and can change the value by a third or more.", "In its harmonic spectrum, by frozen waves, a mode at Γ or on the zone's boundary is too soft, beside the calculation's noise, to be sure of its frequency or that it's real."]}, "run_times": {"this_property": ["Drawing of randomly displaced supercells: 1 s on 4 vCPUs (AMD EPYC).", "r²SCAN+rVV10 single point, 80 runs: from 6 s (32 atoms, 9 k-points) to 14 s (40 atoms, 12 k-points) on 16 vCPUs, summing to 12 min.", "r²SCAN+rVV10 single point, 14 runs (24 atoms): from 9 s (9 k-points) to 17 s (12 k-points) on 4 vCPUs (AMD EPYC), summing to 3.2 min.", "r²SCAN DFPT permittivity and Born charges with their ground state (8 atoms, 5×5×5 k-mesh, further k-points of its own for the field's response): 29 s on 16 vCPUs (AMD EPYC).", "phono3py and FourPhonon, phonon Boltzmann transport with three-phonon scattering and randomly sampled four-phonon processes, after a fit of force constants to given forces (8 atoms, 1,458 three-phonon q-points): 4.4 min on 16 vCPUs (AMD EPYC).", "Together these used 4.8 vCPU-hours."]}}